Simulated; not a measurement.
{"formula": "AgNiScF6", "space_group": "P-31c", "property": "effective masses", "method": {"name": "r²SCAN+U without spin–orbit coupling or phonons, as the bare bands' conductivity masses, averaged over each edge's carriers at 300 K", "program": "The DFT code and BoltzTraP2 26.3.1"}, "notes": ["A carrier's mass is the harmonic mean over directions.", "The distance to the next band is the least at one k-point, among the states within 0.1 eV of the edge.", "A density-of-states mass is that of one band with both spins which would hold as many carriers.", "The moments are held in their order, which a real crystal may have lost at 300 K. Another order, even of nearly the same energy, can halve or double a heavy mass.", "These masses can depend strongly on the U, and with the same U two codes differed by a quarter in one of our tests. Real carriers in such a crystal may hop as small polarons, which are left out.", "The remaining notes are on the crystal's structure and ground state.", "In our tests on five chlorides and bromides, the gap in r²SCAN with a U was up to 1.5 eV too narrow. We have tested no fluoride, whose gap may be several eV too narrow.", "r²SCAN+U can choose the wrong magnetic order, or give one to a crystal that really has none."], "caution": "Some of these results are doubtful; see the notes after them.", "structure": {"cell": {"a": 5.392, "c": 10.129}, "sites": [["Ag", "2b", 0, 0, 0], ["Ni", "2c", "1/3", "2/3", 0.25], ["Sc", "2d", "2/3", "1/3", 0.25], ["F", "12i", 0.0018, 0.3704, 0.1436]], "relaxed_in": "r²SCAN+U (U = 2.4 eV on Ni)", "starting_structure": "a calculated one from the Alexandria database"}, "values": {"electron_mass_mₑ": 0.61, "electron_masses_by_direction_mₑ": {"in the ab plane": 0.62, "along c": 0.61}, "electron_density_of_states_mass_mₑ": 0.4, "effective_density_of_conduction_states_at_300_K_per_cm3": 6.4e+18, "conduction_bottom_at": "Γ", "distance_to_the_next_conduction_band_of_its_spin_eV": 0.4, "distance_to_the_conduction_bottom_of_the_other_spin_eV": 0.06, "hole_mass_mₑ": 13, "hole_masses_by_direction_mₑ": {"in the ab plane": 16, "along c": 8.5}, "hole_density_of_states_mass_mₑ": 21, "effective_density_of_valence_states_at_300_K_per_cm3": 2.5e+21, "valence_top_at": "M", "distance_to_the_next_valence_band_of_its_spin_eV": 0.0, "distance_to_the_valence_top_of_the_other_spin_eV": 0.02}, "ground_state": {"method": "r²SCAN+U", "program": "dft", "energy_above_hull_meV_per_atom": 53, "magnetic_order": "ferromagnetic", "kind_of_order_is_decided_in_this_method": false}, "notes_on_the_results": {"notes": ["The valence band comes within 0.02 eV of its top at Γ too.", "The remaining notes are on the crystal's structure and ground state.", "The magnetic order is undecided, since the lowest states are too close to rank with confidence."], "on_the_method": {"known_error": "We have no test on magnets or on bands as narrow as its holes', whose masses depend strongly on the functional and the U, and whose real carriers often hop as small polarons."}}, "run_times": {"this_property": ["r²SCAN+U single point with band energies, 6 runs (18 atoms, 196 k-points, spin-polarised): from 8 s (bands at 1 k-point) to 57 s (bands at 320 k-points) on 16 vCPUs (AMD EPYC), summing to 2.9 min.", "BoltzTraP2, band interpolation and Boltzmann transport (18 atoms, 13 bands, 316 irreducible k-points): 6 s on 4 vCPUs (AMD EPYC).", "Together these used 47 vCPU-minutes."]}}